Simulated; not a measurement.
{"formula": "BaRhS2", "space_group": "Cmcm", "property": "orbital make-up of the electronic states", "method": {"name": "r²SCAN+rVV10, with Löwdin's projections of the states", "program": "our DFT code", "known_error": "In our tests on 61 crystals, our DFT code and VASP agreed within 0.05 eV on a centre and 1 point on a share nine times in ten, but another choice of orbitals often changes a share by 10 to 60% of itself, and typically moves a centre by 0.1 eV, or by 0.3 for an early metal's d and 0.7 for a metal's p."}, "notes": ["Our DFT code projects the states on free atoms' orbitals, made orthogonal by Löwdin's method, and our own script averages over energy, so counts and shares are approximate.", "A shell's centre is the mean energy of the middle 80% of its filled states, over all its element's atoms, and its marks are the means around their 10% and 90% points. Its count includes its share of the bonds, so a formally empty shell has one too.", "Energies are from the Fermi level, and states are counted down to −12 eV, or −17 for Ba 5p and S 3p. A shell may have gaps between its marks, so its centre is a mean and needn't be a level. Weight in a distant band can pull a mark far out, and the centre too.", "Densities of states are of both spins, and are converged to about 5%, except beside narrow peaks and in dips. Those at the Fermi level are averaged over about 0.1 eV, so beside a steep edge they take in its tail.", "The rest of the states lies in shells that aren't named, such as most elements' outer s, or in no orbital, as between the atoms. Most metals' empty p shells aren't projected on, so their neighbours' counts and shares take in part of that weight.", "The empty d shell of Ba is projected on for the shares, and not for the counts.", "The d shell of Ba is wide enough to take in part of the neighbours' states, so its weight at the Fermi level can be too high.", "These states are calculated without spin–orbit coupling, which would split Ba 5p."], "caution": "The crystal's structure or ground state is in some doubt; see the notes after the results.", "structure": {"cell": {"a": 6.725, "b": 10.755, "c": 5.404}, "sites": [["Ba", "4c", 0, 0.3501, 0.25], ["Rh", "4a", 0, 0, 0], ["S", "8g", 0.2352, 0.0992, 0.25]], "relaxed_in": "r²SCAN+rVV10", "starting_structure": "a calculated one from the Alexandria database"}, "values": {"filled_shells": {"Ba 5p": {"electrons_per_atom": 6.0, "centre_eV": -12.75, "lower_mark_eV": -13.8, "upper_mark_eV": -11.9}, "Rh 4d": {"electrons_per_atom": 8.0, "centre_eV": -2.21, "lower_mark_eV": -4.8, "upper_mark_eV": -0.5}, "S 3p": {"electrons_per_atom": 4.9, "centre_eV": -3.11, "lower_mark_eV": -5.1, "upper_mark_eV": -0.8}}, "states_at_the_fermi_level_per_eV_per_atom": 0.46, "mean_states_per_eV_per_atom_in_ranges_from_the_fermi_level": {"−1.5 to 0 eV": 0.99, "−0.3 to 0 eV": 0.56, "0 to 0.3 eV": 0.36, "0 to 1.5 eV": 0.23}, "shares_at_the_fermi_level_percent": {"Rh 4d": 54, "S 3p": 38, "Ba 5d": 4, "the rest": 3}, "states_at_the_fermi_level_per_eV_per_atom_of_its_element": {"Ba 5d": 0.079, "Rh 4d": 1.0, "S 3p": 0.35}}, "ground_state": {"method": "r²SCAN+rVV10", "program": "our DFT code", "energy_above_hull_meV_per_atom": 112, "magnetic_order": "ferromagnetic", "kind_of_order_is_decided_in_this_method": false}, "notes_on_the_results": {"notes": ["Within 1.5 eV of the Fermi level the density of states, per eV and atom and averaged over about 0.1 eV, is highest (1.82) at −0.60 eV. It stays above half of that from −0.93 to −0.43 eV. Within 1.5 eV of the Fermi level it is lowest (0.11) at +0.55 eV.", "The remaining notes are on the crystal's structure and ground state.", "The magnetic order is undecided, since the lowest states are too close to rank with confidence. DFT often gives a metal weak moments that the real one lacks, so this one's may not be real."]}, "run_times": {"this_property": ["Our DFT code, r²SCAN+rVV10 single point with density of states, 4 runs (8 atoms, 12×12×12 k-mesh for the density of states, spin-polarised): from 88 s (252 k-points) to 2.4 min (10×10×10 k-mesh) on 16 vCPUs (Intel Xeon), summing to 7.4 min.", "Of these, the runs added for the analysis of the shells (methods run: r²SCAN+rVV10) used 63 vCPU-minutes.", "Of these, the runs added for the analysis of the Fermi level (methods run: r²SCAN+rVV10) used 56 vCPU-minutes.", "A calculation may also rest on runs that weren't added for it."]}}